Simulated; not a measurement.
{"formula": "YCuS2", "space_group": "P2_1/c", "property": "effective masses", "method": {"name": "r²SCAN without spin–orbit coupling or phonons, as the bare bands' conductivity masses, averaged over each edge's carriers at 300 K", "program": "The DFT code and BoltzTraP2 26.3.1", "known_error": "In our tests against HSE06 with spin–orbit coupling, r²SCAN's mean masses were 8% off for the electrons of 12 semiconductors and 13% off for the holes of nine, which were mostly too light."}, "notes": ["A carrier's mass is the harmonic mean over directions.", "The distance to the next band is the least at one k-point, among the states within 0.1 eV of the edge.", "The remaining notes are on the crystal's structure and ground state.", "r²SCAN puts Cu's and Ag's filled d levels too high, so such a compound's gap is typically 0.6 to 1.1 eV too narrow, and can close."], "values": {"electron_mass_mₑ": 0.5, "electron_masses_by_direction_mₑ": {"along b": 0.38, "at 18° from [101]": 0.39, "at 21° from [10−1]": 1.2}, "electron_density_of_states_mass_mₑ": 0.52, "effective_density_of_conduction_states_at_300_K_per_cm3": 9.5e+18, "conduction_bottom_at": "Γ", "distance_to_the_next_conduction_band_eV": 0.85, "hole_mass_mₑ": 0.85, "hole_masses_by_direction_mₑ": {"at 5° from [101]": 0.45, "at 8° from [10−1]": 1.4, "along b": 1.6}, "hole_density_of_states_mass_mₑ": 1.1, "effective_density_of_valence_states_at_300_K_per_cm3": 2.9e+19, "valence_top_at": "Γ", "distance_to_the_next_valence_band_eV": 0.0}, "structure": {"cell": {"a": 6.38, "b": 6.99, "c": 6.725, "beta": 97.47}, "sites": [["Y", "4e", 0.1936, 0.0494, 0.3027], ["Cu", "4e", 0.4154, 0.6563, 0.4451], ["S", "4e", 0.0748, 0.7268, 0.4965], ["S", "4e", 0.4117, 0.1155, 0.7198]], "relaxed_in": "r²SCAN", "starting_structure": "a calculated one from the Alexandria database"}, "ground_state": {"method": "r²SCAN", "program": "dft", "energy_above_hull_meV_per_atom": 0, "magnetic_order": "none"}, "run_times": {"this_property": ["r²SCAN single point with band energies, 6 runs (16 atoms, 36 k-points): from 11 s (bands at 55 k-points) to 22 s (bands at 320 k-points) on 16 vCPUs (AMD EPYC), summing to 1.8 min.", "BoltzTraP2, band interpolation and Boltzmann transport (16 atoms, 6 bands, 797 irreducible k-points): 28 s on 4 vCPUs (AMD EPYC).", "Together these used 30 vCPU-minutes."]}}